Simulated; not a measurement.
{"step": "NbCp(CO)3* → Nb(CO)3* + (Cp)*", "abbreviations": {"Cp": "cyclopentadienyl, C5H5"}, "face": "NbSi₂(10-12)", "about": "Part of a network of reactions for the thermal atomic layer deposition of NbSi2 on itself. The slab was cut from the crystal at rev-vdW-DF2's lattice (a = 4.810, c = 6.607 Å), and is 7.6 Å thick, with its lowest 52% of atoms held and Si outermost. In rev-vdW-DF2 it had the lowest surface energy, by only 1 to 3%, of 24 endings of 6 low-index faces that aren't polar, each in its smallest cell, at chemical potentials midway between those of the film's equilibria with its two neighbouring solids. In rev-vdW-DF2's tests of this slab with Cl, CO and an adatom, a finer k-mesh than the energies' moved an energy of adsorption by up to 0.006 eV (0.5%), a wider cell (where the site was the same) by 0.01 eV (1.0%), and more held layers by 0.03 eV (2.5%), where the percentages are of those energies' mean size.", "method": "Plane-wave PAW DFT in our DFT code. rev-vdW-DF2 made the structures and vibrations, from starts that learned potentials proposed, and r²SCAN+rVV10, optB88-vdW and RPBE are single points on those structures. optB88-vdW is close kin to rev-vdW-DF2, so their agreement shows little, and RPBE has no dispersion, so it binds large fragments too weakly. A star marks what is adsorbed. Each fragment is alone in its cell on a clean face, where a film that grows is crowded and rough. Energies are electronic, with no zero-point energy unless they say so. The slab is Nb36Si80, with its lowest 60 atoms held, in a cell of 2.05 nm² by 25 Å, with a dipole correction. Its k-mesh is 2×2 shifted for structures and 2×2 shifted for energies, which are extrapolated from a Gaussian smearing of 0.2 eV. Each energy had a search for lower electronic states. rev-vdW-DF2's also tested for a magnet, and the other methods have spin only where it found one. Wavenumbers are with the slab held still, so by the reduced mass the stretch of a bond to one of its atoms is too low, by up to about half where that atom is much the lighter. Reactants and products are each at their lowest found, and apart, from runs that aren't among those timed here. Atoms count as bonded within 1.22 times the sum of their covalent radii plus 0.1 Å, and hollows of different stacking aren't told apart.", "search": "The learned potential PET-MAD began 32 scans, and refined the lowest, which it also tried at 24 other places. Another learned potential climbed from 32 copies of the lowest tops. A second search began from a low pose of NbCp(CO)3* that DFT had relaxed. DFT tried 3 of the lowest paths, and a lower one may exist. Moves between sites and conformers are taken to be faster than the step. One calculator jumped between all these structures, which is the likely cause of any warning on its trajectory's energy.", "known_errors": ["Against 15 barriers of small molecules on Ru, Rh, Ir and NiAl, derived from measurements (three are those of functionals that match molecular beams, one of them RPBE), the mean absolute error was 0.41 eV (46% of the mean size) in rev-vdW-DF2, 0.50 (55%) in r²SCAN+rVV10, 0.35 (39%) in optB88-vdW and 0.16 (18%) in RPBE. On average rev-vdW-DF2 put the 7 from the gas 0.56 eV (77%) too low, the 5 splittings on the surface 0.29 eV (31%) too low and the 3 recombinations 0.28 eV (22%) too high. In rev-vdW-DF2, 29 differences between them of over 0.2 eV (0.87 on average) were 58% off, and 86% had the right sign. So rev-vdW-DF2 missed our pass mark (0.2 eV and 25%, with differences under 50% off and 85% right in sign). RPBE met it. Trends between faces are barely tested. No measured case had a halogen, a precursor or a large ligand, or was on Mo or a silicide.", "In all 26 whole reactions that were checked against tabulated enthalpies (of metal halides, carbonyls and RuO₄), all four methods put the way from the gaseous precursor to the film too far uphill, by a mean 1.6 to 1.9 eV a molecule (47% to 57% of the mean size). Their spread doesn't show this error, and how it's shared among the steps is unknown.", "A random 162 steps were searched again on PET-MAD alone, about three times as hard and from another seed. In rev-vdW-DF2 its top was over 0.1 eV lower (about 14% of a typical barrier) in 24, and that much higher in 11. Only 10 of the lower ones were converged saddles that lead to the products, and those were at most 0.5 eV lower.", "As a test of the program alone, VASP made r²SCAN+rVV10 single points on the same structures for 1099 steps of smaller fragments without spin. Its barriers differed from our DFT code's by a mean 0.004 eV (0.6% of their mean size), and by at most 0.03."], "outcome": "The top is a saddle that was converged on DFT's forces, with a negative curvature along its mode. DFT relaxations from its two sides gave the structures before and after it. Those could stop at 0.05 eV/Å, so either may be a shelf and no true minimum. It's the highest point of a path of several stages, not all of which DFT followed.", "top_above_the_reactants_eV": {"rev-vdW-DF2": 1.61, "r²SCAN+rVV10": 1.73, "optB88-vdW": 1.59, "RPBE": 1.9, "range": "0.31 eV, 18% of their mean size (0.14 eV without RPBE)"}, "reaction_energy_eV": {"rev-vdW-DF2": 0.45, "r²SCAN+rVV10": 0.45, "optB88-vdW": 0.53, "RPBE": -0.01, "range": "0.54 eV, 150% of their mean size (0.08 eV without RPBE)", "signs": "too near zero to tell"}, "rates": {"about": "By transition-state theory, at kT/h over the highest in free energy of the top and the two sides, with no tunnelling, diffusion or count of equivalent paths. Where two fragments meet, a constant is per site, and is to be multiplied by both coverages. The adsorbate's atoms vibrate harmonically on a rigid slab, with imaginary modes and those under 50 cm⁻¹ raised to that, which understates the entropy of what is loosely bound.", "°C": [200, 300, 400], "forward": {"rev-vdW-DF2_zero_point_change_to_the_top_eV": -0.1, "rev-vdW-DF2_prefactor_over_the_top_at_300_°C_per_s": "4.6e+12", "log10_rate_constant_per_s": {"rev-vdW-DF2": [-3.5, -0.7, 1.4], "r²SCAN+rVV10": [-4.7, -1.7, 0.5], "optB88-vdW": [-3.3, -0.4, 1.6], "RPBE": [-6.5, -3.1, -0.7], "range": [3.2, 2.7, 2.3], "range_without_RPBE": [1.4, 1.3, 1.1]}}, "backward": {"rev-vdW-DF2_zero_point_change_to_the_top_eV": -0.04, "rev-vdW-DF2_prefactor_over_the_top_at_300_°C_per_s": "7.3e+10", "log10_rate_constant_per_s": {"rev-vdW-DF2": [-1.1, 1.0, 2.4], "r²SCAN+rVV10": [-2.3, 0.0, 1.6], "optB88-vdW": [0.0, 1.9, 3.2], "RPBE": [-9.1, -5.6, -3.2], "range": [9.1, 7.5, 6.4], "range_without_RPBE": [2.3, 1.9, 1.6]}}}, "in_rev-vdW-DF2": {"apart": {"NbCp(CO)3*": "Nb to 1 Nb and 3 Si; C to 2 Nb and 1 Si; O to 1 Nb", "Nb(CO)3*": "Nb to 2 Nb and 5 Si", "(Cp)*": "C to 1 Nb (×2); C to 1 Si"}, "along_the_path": {"before": {"eV_against_the_top_on_the_structures_mesh": -0.42, "parting_Nb1–C8_Å": 2.46, "bonded": "Nb to 2 Nb and 2 Si; C to 1 Si; C to 2 Nb and 1 Si; O to 1 Nb"}, "top": {"eV_against_the_top_on_the_structures_mesh": 0.0, "parting_Nb1–C8_Å": 3.29, "bonded": "Nb to 2 Nb and 2 Si; C to 1 Si; C to 1 Nb and 1 Si; C to 2 Nb and 1 Si; O to 1 Nb"}, "after": {"eV_against_the_top_on_the_structures_mesh": -0.04, "parting_Nb1–C8_Å": 3.73, "bonded": "Nb to 1 Nb and 2 Si; C to 1 Si; C to 1 Nb; C to 2 Nb and 1 Si; O to 1 Nb"}}, "at_the_top": {"bonds_to_the_slab_Å": {"Nb1–Si(s)": [2.56, 2.73], "Nb1–Nb(s)": [2.93, 3.65], "C8–Si(s)": [2.04], "C10–Si(s)": [2.41], "C10–Nb(s)": [2.78], "C12–Si(s)": [1.87], "C12–Nb(s)": [2.22, 2.29], "O13–Nb(s)": [2.32]}, "own_bonds_Å": {"C2–C4": 1.44, "C4–C6": 1.37, "C6–C8": 1.47, "C2–C10": 1.41, "C8–C10": 1.49, "Nb1–C12": 2.38, "Nb1–O13": 2.11, "C12–O13": 1.37, "Nb1–C14": 2.04, "C14–O15": 1.17, "Nb1–C16": 2.09, "C16–O17": 1.16}, "bader_charge_e": -1.93, "bader_charges_e": {"Nb1": 1.35, "C2": -0.12, "C4": -0.03, "C6": -0.04, "C8": -0.5, "C10": -0.19, "C12": -0.72, "O13": -1.09, "C14": 0.66, "O15": -1.1, "C16": 0.7, "O17": -1.11}, "work_function_eV": {"clean": 4.98, "with_it": 4.84}, "d_band_centre_of_the_bonded_atoms_when_clean_eV": 0.6, "largest_move_of_a_slab_atom_Å": 1.03, "wavenumbers_cm-1": "24 61 65 82 86 100 110 113 126 155 172 190 239 256 315 343 368 384 402 425 435 472 518 543 567 585 722 735 767 800 822 850 894 947 972 1035 1048 1054 1095 1217 1251 1356 1366 1488 1861 1903 2999 3102 3111 3125 3145", "structure_Å": "Nb1 0.00 0.00 1.10; C2 5.11 2.04 1.68; H3 6.15 2.28 1.85; C4 3.99 2.86 2.09; H5 4.06 3.92 2.34; C6 2.86 2.09 2.15; H7 1.88 2.45 2.43; C8 3.15 0.73 1.69; H9 2.74 -0.15 2.22; C10 4.62 0.73 1.45; H11 5.22 -0.18 1.48; C12 0.22 -2.11 0.03; O13 1.15 -1.77 0.98; C14 -1.56 -0.62 2.26; O15 -2.38 -1.02 3.00; C16 -0.48 1.76 2.12; O17 -0.75 2.70 2.75; Nb(s) -0.85 -0.88 -1.57; Nb(s) 2.13 -1.98 -1.10; Si(s) 0.04 1.87 -0.64; Si(s) -2.51 0.41 0.11; Si(s) 3.01 0.59 -0.34; Nb(s) 5.40 1.55 -1.10; Si(s) -1.17 -3.35 -0.10"}}, "notes": ["Whatever has over nine atoms other than H is in a wider cell than the rest. Each energy is taken against its own cell's clean slab."], "doubts": ["Some of these results are doubtful; see the notes after them."], "notes_on_the_results": {"doubts": ["NbCp(CO)3* moves an atom of the slab by 1.4 Å, so it doesn't simply lie on the face as that was cut.", "On a rigid slab the saddle has no imaginary mode, so its lowest one is left out of the rates.", "The top moves an atom of the slab by 1.03 Å, so it doesn't simply lie on the face as that was cut."]}, "run_times": ["a search for a fragment's poses with the learned potential PET-MAD (133 atoms): 1,456 s on 16 vCPUs (AMD EPYC).", "a search for a step's saddles with the learned potential PET-MAD, 2 runs (133 atoms): 4,635 to 5,842 s each on 16 vCPUs (AMD EPYC, Intel Xeon).", "rev-vdW-DF2 search for a saddle and its ends in our DFT code, with the learned potential PET-MAD choosing the steps, 2 runs (133 atoms): 2,645 to 6,170 s each on 16 vCPUs (AMD EPYC, Intel Xeon).", "rev-vdW-DF2 relaxation of a slab in our DFT code (116 atoms): 73 s on 16 vCPUs (AMD EPYC).", "rev-vdW-DF2 single point on a slab in our DFT code, with a search for lower electronic states, 3 runs (116 to 133 atoms): 48 to 662 s each on 16 vCPUs (AMD EPYC, Intel Xeon).", "r²SCAN+rVV10 single point on a slab in our DFT code, with a search for lower electronic states, 2 runs (116 to 133 atoms): 126 to 156 s each on 16 vCPUs (AMD EPYC).", "optB88-vdW single point on a slab in our DFT code, with a search for lower electronic states, 2 runs (116 to 133 atoms): 51 to 54 s each on 16 vCPUs (AMD EPYC).", "RPBE single point on a slab in our DFT code, with a search for lower electronic states, 2 runs (116 to 133 atoms): 42 to 152 s each on 16 vCPUs (AMD EPYC, Intel Xeon).", "searches for saddles and their ends with a learned potential, and not DFT (133 atoms): 41 s on one shared H100.", "rev-vdW-DF2 force constants of an adsorbate by finite differences in our DFT code, 3 runs (133 atoms): 740 to 1,199 s each on 16 vCPUs (AMD EPYC, Intel Xeon)."]}